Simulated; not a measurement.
{"formula": "MgNi5As3", "space_group": "Cmcm", "property": "electric field gradients and quadrupole couplings", "method": {"name": "r²SCAN", "program": "our DFT code", "known_error": "In our tests on 74 crystals, 83 quadrupole couplings of various elements lay typically 10% from the measured ones, and within 25% four times in five, though small ones can be far off."}, "notes": ["The gradients are for atoms at rest. Vzz is the tensor's principal value of largest size. A coupling is the size of eQVzz/h, for the isotope's tabulated quadrupole moment Q (Stone, IAEA, INDC(NDS)-0833, 2021). A site's number counts its element's sites in the structure's order."], "caution": "Some of these results are doubtful; see the notes after them.", "values": {"sites": {"Mg": {"Vzz_1e21_V_per_m2": 0.95, "asymmetry": 0.83, "isotope": "25Mg", "quadrupole_coupling_size_MHz": 4.59, "highest_NQR_line_MHz": 1.25}, "Ni1": {"Vzz_1e21_V_per_m2": -3.91, "asymmetry": 0.09, "isotope": "61Ni", "quadrupole_coupling_size_MHz": 15.3, "highest_NQR_line_MHz": 7.67}, "Ni2": {"Vzz_1e21_V_per_m2": 1.2, "asymmetry": 0.87, "isotope": "61Ni", "quadrupole_coupling_size_MHz": 4.7, "highest_NQR_line_MHz": 2.63}, "Ni3": {"Vzz_1e21_V_per_m2": -1.04, "asymmetry": 0.66, "isotope": "61Ni", "quadrupole_coupling_size_MHz": 4.08, "highest_NQR_line_MHz": 2.18}, "As1": {"Vzz_1e21_V_per_m2": -5.42, "asymmetry": 0.8, "Vzz_axis": "along c", "isotope": "75As", "quadrupole_coupling_size_MHz": 40.7, "highest_NQR_line_MHz": 22.4}, "As2": {"Vzz_1e21_V_per_m2": -3.79, "asymmetry": 0.55, "Vzz_axis": "along b (towards a neighbouring Ni)", "isotope": "75As", "quadrupole_coupling_size_MHz": 28.5, "highest_NQR_line_MHz": 15.0}}}, "structure": {"cell": {"a": 3.57, "b": 12.417, "c": 11.605}, "sites": [["Mg", "4c", 0, 0.084, 0.25], ["Ni", "4a", 0, 0, 0], ["Ni", "8f", 0, 0.1961, 0.562], ["Ni", "8f", 0, 0.4479, 0.1437], ["As", "4c", 0, 0.8628, 0.25], ["As", "8f", 0, 0.3788, 0.5514]], "relaxed_in": "r²SCAN", "starting_structure": "a calculated one from the Alexandria database"}, "ground_state": {"method": "r²SCAN", "program": "our DFT code", "energy_above_hull_meV_per_atom": 46, "magnetic_order": "none"}, "notes_on_the_results": {"notes": ["By Löwdin's projections, As1's p orbital along the axis of Vzz holds 1.31 electrons, and the two across it 1.30 each on average; As2's p orbital along the axis of Vzz holds 1.33 electrons, and the two across it 1.36 each on average. These counts move charge from anions to cations, so they compare only between sites with like neighbours, and to about 0.03 electron. In our tests an imbalance of under 0.2 electron followed the gradient poorly.", "The gradient at Ni1, Ni2 and Ni3 is less sure than the known error says. In our repeats of gradients over 0.3 × 10²¹ V/m² that passed our other checks, our DFT code's and VASP's sizes differed by over a quarter at 17 of 48 sites of Ni and 12 of 44 of Ir, against 4% of all others.", "At Mg, Ni1, Ni2 and Ni3, a coarser mesh of k-points may change the gradient by up to a quarter, or by 0.04 × 10²¹ V/m² where it is small.", "Where the asymmetry is near 1, Vzz's sign and axis say little."]}, "run_times": {"this_property": ["Our DFT code, r²SCAN single point with electric field gradients, 2 runs (18 atoms): 44 s (768 k-points) and 44 s (432 k-points) on 16 vCPUs (Intel Xeon).", "Our DFT code, r²SCAN single point (18 atoms, 432 k-points): 45 s on 16 vCPUs (Intel Xeon).", "Together these used 35 vCPU-minutes."]}}